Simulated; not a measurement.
{"property": "migration barrier, by several methods", "host": "SiC", "host_structure": "3C", "defect": "interstitial In", "charge": 3, "unpaired_electrons": 0, "definition": "The highest point of the lowest path that was found on which the guest can travel without end in at least one direction, counted from the defect's lowest form (a form is a relaxed local minimum), at a fixed charge and spin. As for diffusion in equilibrium, the path needn't pass through that form, though a guest that starts there has to get out of it first. The guest may take a host atom's site while that atom stays beside it (within 3.3 Å for the lowest form, unless the path has a lower one, and about 4.7 Å on the way, or 0.3 Å more in the larger cell). It leaves out the energy to form the defect, and any trapping at others. That path is r²SCAN's, for travel in all three dimensions. A rough first look in r²SCAN tried the charges +3 and +1, and set aside +1, for which it had no lowest form that held its carriers. This one was taken as the only one left. It needn't be the stable one at a given Fermi level.", "in_every_method": "The structures are r²SCAN's, in fixed supercells on the host's r²SCAN lattice, and the other methods' values are at those. A method shares the doubts of those that it builds on. There is no zero-point, thermal or spin–orbit term, and the two functionals have no added dispersion term. The values are for supercells with no spin polarisation, and a state with opposite moments on two parts of the defect can be lower. A charged cell has a uniform background, and no correction, which would nearly cancel in a barrier.", "check_against_measurements": "Only the two functionals were set against measurements of anything like this defect. The search can miss a lower form or path, which no later method would mend, and a measured barrier can include trapping or be along a harder direction.", "methods": [{"method": "r²SCAN", "program": "dft", "how": "Plane-wave PAW DFT, on the host's r²SCAN lattice, with the supercell fixed and all atoms free. Forms were relaxed from many starts and joined by climbing-image elastic bands, in r²SCAN at 420 eV, in 128 sites with one mean-value k-point. The search then went on from its low forms and hops in 250 sites with one mean-value k-point. In all it took 124 relaxations and 81 bands in r²SCAN. r²SCAN's barrier is from single points on the deciding structures, at 520 eV with 2×2×2 k-points. Those runs were made earlier, and aren't among the times below.", "known_error": "It missed 10 loosely measured barriers of interstitials, most in nitrides, by 0.43 eV on average (at worst 1.15 too low).", "barrier_eV": 3.6}, {"method": "HSE06", "program": "dft", "how": "r²SCAN's value, plus the change from r²SCAN to HSE06 in self-consistent single points, in 128 sites at 520 eV with one mean-value k-point.", "known_error": "With its own structures it did about as well as r²SCAN on those.", "barrier_eV": 3.7}, {"method": "RPA+ on r²SCAN's orbitals", "program": "dft", "how": "r²SCAN's value, plus the change from r²SCAN to exact exchange with random-phase correlation and a local short-range correction, evaluated once on r²SCAN's orbitals. That is for the whole cell of 128 sites at 500 eV, without the cores' correlation, at the one k-point (½, ½, 0).", "known_error": "It wasn't checked on this sort of defect, and was no nearer than r²SCAN to other guests' measured barriers. Another k-point moved its change by up to 0.24 eV in a test with a small gap, and by 0.03 or less in four others.", "barrier_eV": 3.6, "each_run_with_its_scf": ["23.4 minutes on 32 vCPUs, with 24 GiB", "21.0 minutes on 32 vCPUs, with 24 GiB"]}, {"method": "RPA+ on HSE06's orbitals", "program": "dft", "how": "HSE06's value, plus the change from HSE06 to exact exchange with random-phase correlation and a local short-range correction, evaluated once on HSE06's orbitals. That is for the whole cell of 128 sites at 500 eV, without the cores' correlation, at the one k-point (½, ½, 0).", "known_error": "It wasn't checked on this sort of defect, and was no nearer than r²SCAN to other guests' measured barriers. Other k-points moved its change by up to 0.05 eV in five hops in Si and Ge.", "barrier_eV": 3.59, "each_run_with_its_scf": ["27.0 minutes on 32 vCPUs, with 38 GiB", "24.9 minutes on 32 vCPUs, with 38 GiB"]}, {"method": "CCSD(T) embedded in RPA+", "program": "dft", "how": "The value in RPA+ on HSE06's orbitals, plus the change when coupled cluster with singles, doubles and perturbative triples replaces it for 58 electrons on and around 1 In, 6 Si and 6 C, in the same cell and at the same k-point. It keeps about 8 to 11 virtual natural orbitals for each occupied one, with an MP2 correction for more. The rest of the crystal stays in RPA+.", "known_error": "It wasn't checked on this sort of defect, and was no nearer than r²SCAN to other guests' measured barriers. A larger region or more virtual orbitals moved it by up to 0.03 eV in five simple closed-shell hops.", "barrier_eV": 3.69, "each_run_with_its_scf_and_rpa": ["66.8 minutes on 32 vCPUs, with 42 GiB", "69.8 minutes on 32 vCPUs, with 42 GiB"]}], "warnings_in_those_runs": {"correlation_precision": "With these settings, the correlated method runs partly below double precision."}, "structures": {"about": "r²SCAN's places in the smaller cell, in Å, of the atoms near the change, at the minimum and then at the saddle, where like atoms are paired by nearness. The saddle needn't lie beside the minimum, so the arrows needn't show a single hop, and an atom's periodic image may be nearer to the guest than the place that is shown. A star marks CCSD(T)'s region.", "unit_cell_ang": [[4.356, 0.0, 0.0], [0.0, 4.356, 0.0], [0.0, 0.0, 4.356]], "supercell_ang": [[0.0, 8.713, 8.713], [8.713, 0.0, 8.713], [8.713, 8.713, 0.0]], "atoms": ["In* 0.00 0.00 0.00 → 0.89 0.11 0.11", "Si* -2.49 -0.01 -0.01 → -1.23 -0.57 -0.56", "C* -1.61 1.13 -1.15 → -1.50 1.09 -1.19", "C* -1.61 -1.15 1.13 → -1.51 -1.19 1.10", "C* -3.57 1.05 1.05 → -3.60 1.08 1.08", "C* -3.58 -1.06 -1.06 → -3.54 -1.09 -1.09", "C* 0.93 1.27 1.27 → 1.05 1.47 1.46", "C* 0.92 -1.27 -1.28 → 0.72 -1.30 -1.30", "Si* -2.54 -2.39 0.01 → -2.61 -2.35 0.02", "Si* -2.54 0.01 -2.40 → -2.61 0.03 -2.35", "Si* -2.53 2.38 -0.03 → -2.53 2.18 0.00", "Si* -2.54 -0.03 2.38 → -2.53 0.00 2.18", "Si* -4.89 -0.01 -0.01 → -4.69 0.00 0.00", "C 2.92 -1.09 1.08 → 2.86 -1.07 1.07", "C 2.92 1.08 -1.09 → 2.87 1.08 -1.07", "Si 1.90 0.02 2.22 → 1.94 0.07 2.40", "Si 1.90 2.22 0.02 → 1.94 2.40 0.06", "Si -0.31 -2.22 -2.23 → -0.42 -2.31 -2.32", "Si 1.90 -2.23 -0.04 → 1.86 -2.34 -0.03", "Si 1.90 -0.03 -2.23 → 1.86 -0.02 -2.34", "C -1.42 -3.30 -1.11 → -1.47 -3.32 -1.11", "C -1.42 -1.11 -3.30 → -1.47 -1.11 -3.32", "Si -0.32 -2.21 2.19 → -0.32 -2.20 2.18", "Si -0.32 2.20 -2.21 → -0.31 2.18 -2.20", "Si 4.02 -0.01 -0.01 → 4.03 0.00 0.00", "Si -0.31 2.22 2.22 → -0.36 2.26 2.26"]}, "run_times": ["r²SCAN single point, in the DFT code, 2 runs (129 atoms): 9 to 10 s each on 16 vCPUs (AMD EPYC).", "HSE06 single point, in the DFT code, 2 runs (129 atoms): 45 to 47 s each on 16 vCPUs (AMD EPYC).", "RPA+ single point on r²SCAN's orbitals, in the DFT code, 2 runs (129 atoms): 1,263 to 1,406 s each on 32 vCPUs (AMD EPYC).", "RPA+ single point on HSE06's orbitals, in the DFT code, 2 runs (129 atoms): 1,493 to 1,621 s each on 32 vCPUs (AMD EPYC).", "CCSD(T) within RPA+ single point on HSE06's orbitals, in the DFT code, 2 runs (129 atoms): 4,009 to 4,187 s each on 32 vCPUs (AMD EPYC)."]}